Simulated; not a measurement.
{"formula": "BaW4O12", "space_group": "Im-3m", "property": "electric field gradients and quadrupole couplings", "method": {"name": "r²SCAN+U (U = 3 eV on W)", "program": "dft", "known_error": "In our tests on 74 crystals, none a known magnet or with a U, 83 quadrupole couplings lay typically 10% from the measured ones, but small ones can be far off, and in four salts with nearly degenerate d orbitals Fe's Mössbauer splittings were mostly 1.6 to 3 times too large."}, "notes": ["The gradients are for atoms at rest. Vzz is the tensor's principal value of largest size. A coupling is the size of eQVzz/h, for the isotope's tabulated quadrupole moment Q (Stone, IAEA, INDC(NDS)-0833, 2021).", "Spin–orbit coupling is left out, which can move the gradients at and beside W. In our tests it moved some heavy elements' by next to nothing, and Bi's in Bi₂Se₃ by over half.", "We haven't compared a gradient at W with measurement, so the known error doesn't cover it.", "The gradients are those of the magnetic state, whose order, uneven filling of the orbitals or slight distortion can give a site a gradient or an asymmetry that the structure's symmetry forbids. Where it makes a site's atoms differ, the largest is given. An NQR line leaves out the hyperfine field of that order, which would split it.", "The remaining notes are on the crystal's structure and ground state.", "r²SCAN+U can choose the wrong magnetic order, or give one to a crystal that really has none."], "caution": "Some of these results are doubtful; see the notes after them.", "structure": {"cell": {"a": 7.732}, "sites": [["Ba", "2a", 0, 0, 0], ["W", "8c", 0.25, 0.25, 0.25], ["O", "24h", 0, 0.2486, 0.2486]], "relaxed_in": "r²SCAN+U (U = 3 eV on W)", "starting_structure": "a calculated one from the Alexandria database"}, "values": {"sites": {"Ba": {"Vzz_1e21_V_per_m2": 0.0}, "W": {"Vzz_1e21_V_per_m2": -4.95, "asymmetry": 0.0}, "O": {"Vzz_1e21_V_per_m2": 3.78, "asymmetry": 0.32, "Vzz_axis": "along ⟨100⟩ (towards a neighbouring W)", "isotope": "17O", "quadrupole_coupling_size_MHz": 2.34, "highest_NQR_line_MHz": 0.689}}}, "ground_state": {"method": "r²SCAN+U", "program": "dft", "energy_above_hull_meV_per_atom": 66, "magnetic_order": "ferromagnetic", "kind_of_order_is_decided_in_this_method": false}, "notes_on_the_results": {"notes": ["By Löwdin's projections, O's p orbital along the axis of Vzz holds 1.58 electrons, and the two across it 1.66 each on average. These counts move charge from anions to cations, so they compare only between sites with like neighbours, and to about 0.03 electron. In our tests an imbalance of under 0.2 electron followed the gradient poorly.", "At W, a coarser mesh of k-points may change the gradient by up to a quarter, or by 0.04 × 10²¹ V/m² where it is small.", "The remaining notes are on the crystal's structure and ground state.", "The lowest calculated mixture of competing phases rests on the fitted energy of W, with which that metal's compounds are usually off by 0.1 eV for each of its atoms, and seldom by over 0.3. Alloys and other metal-rich compounds of W are left out in r²SCAN+U, and one of them might lower the mixture.", "The ground state's Fermi level lies about 1.4 eV above a gap of about 0.8 eV, with 2 electrons between them for every 17 atoms.", "The crystal comes out as a metal with its U, which suits insulators: a U favours moments, and an order of charges or orbitals that would open a gap can be missed.", "The moments vanish in a run with spin–orbit coupling, so the magnetic order that is given may exist only without it."]}, "run_times": {"this_property": ["r²SCAN+U single point with electric field gradients, 2 runs (17 atoms, spin-polarised): 29 s (10×10×10 k-mesh) and 94 s (8×8×8 k-mesh) on 16 vCPUs (AMD EPYC).", "r²SCAN+U single point (17 atoms, 10×10×10 k-mesh, spin-polarised): 37 s on 16 vCPUs (AMD EPYC).", "Together these used 43 vCPU-minutes."]}}